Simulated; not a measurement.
{"step": "SiHOH* → SiOH* + H*", "face": "hexagonal MoSi₂(10-11)", "about": "Part of a network of reactions for the thermal atomic layer deposition of MoSi2 on itself. The slab was cut from the crystal at rev-vdW-DF2's lattice (a = 4.612, c = 6.600 Å), and is 6.8 Å thick, with its lowest 45% of atoms held and Si outermost. In rev-vdW-DF2 it had the lowest surface energy, by only 0.7%, of 24 endings of 6 low-index faces that aren't polar, each in its smallest cell, at chemical potentials midway between those of the film's equilibria with its two neighbouring solids. In rev-vdW-DF2's tests of this slab with Cl, CO and an adatom, a finer k-mesh than the energies' moved an energy of adsorption by up to 0.02 eV (1.5%), a wider cell (where the site was the same) by 0.02 eV (1.3%), and more held layers by 0.03 eV (2.0%), where the percentages are of those energies' mean size. The solid MoSi2 of a cycle's reactions is the usual form, against which this one's static energy is +0.028 eV an atom in rev-vdW-DF2. The film is taken to be this form of the crystal, though it may grow in another, or be amorphous.", "method": "Plane-wave PAW DFT in our DFT code. rev-vdW-DF2 made the structures and vibrations, from starts that learned potentials proposed, and r²SCAN+rVV10, optB88-vdW and RPBE are single points on those structures. optB88-vdW is close kin to rev-vdW-DF2, so their agreement shows little, and RPBE has no dispersion, so it binds large fragments too weakly. A star marks what is adsorbed. Each fragment is alone in its cell on a clean face, where a film that grows is crowded and rough. Energies are electronic, with no zero-point energy unless they say so. The slab is Mo18Si42, with its lowest 27 atoms held, in a cell of 1.07 nm² by 22.5 Å, with a dipole correction. Its k-mesh is 2×2 shifted for structures and 3×3 for energies, which are extrapolated from a Gaussian smearing of 0.2 eV. Each energy had a search for lower electronic states. rev-vdW-DF2's also tested for a magnet, and the other methods have spin only where it found one. Wavenumbers are with the slab held still, so by the reduced mass the stretch of a bond to one of its atoms is too low, by up to about half where that atom is much the lighter. Reactants and products are each at their lowest found, and apart, from runs that aren't among those timed here. Atoms count as bonded within 1.22 times the sum of their covalent radii plus 0.1 Å, and hollows of different stacking aren't told apart.", "search": "The learned potential PET-MAD began 18 scans and 40 guesses with the bonds half made, and refined the lowest, which it also tried at 24 other places. Another learned potential climbed from 32 copies of the lowest tops. DFT tried 3 of the lowest paths, and a lower one may exist. Moves between sites and conformers are taken to be faster than the step. One calculator jumped between all these structures, which is the likely cause of any warning on its trajectory's energy.", "known_errors": ["Against 15 barriers of small molecules on Ru, Rh, Ir and NiAl, derived from measurements (three are those of functionals that match molecular beams, one of them RPBE), the mean absolute error was 0.41 eV (46% of the mean size) in rev-vdW-DF2, 0.50 (55%) in r²SCAN+rVV10, 0.35 (39%) in optB88-vdW and 0.16 (18%) in RPBE. On average rev-vdW-DF2 put the 7 from the gas 0.56 eV (77%) too low, the 5 splittings on the surface 0.29 eV (31%) too low and the 3 recombinations 0.28 eV (22%) too high. In rev-vdW-DF2, 29 differences between them of over 0.2 eV (0.87 on average) were 58% off, and 86% had the right sign. So rev-vdW-DF2 missed our pass mark (0.2 eV and 25%, with differences under 50% off and 85% right in sign). RPBE met it. Trends between faces are barely tested. No measured case had a halogen, a precursor or a large ligand, or was on Mo or a silicide.", "A random 162 steps were searched again on PET-MAD alone, about three times as hard and from another seed. In rev-vdW-DF2 its top was over 0.1 eV lower (about 14% of a typical barrier) in 24, and that much higher in 11. Only 10 of the lower ones were converged saddles that lead to the products, and those were at most 0.5 eV lower.", "As a test of the program alone, VASP made r²SCAN+rVV10 single points on the same structures for 1099 steps of smaller fragments without spin. Its barriers differed from our DFT code's by a mean 0.004 eV (0.6% of their mean size), and by at most 0.03."], "outcome": "The top is a saddle that was converged on DFT's forces, with a negative curvature along its mode. DFT relaxations from its two sides gave the structures before and after it. Those could stop at 0.05 eV/Å, so either may be a shelf and no true minimum.", "top_above_the_reactants_eV": {"rev-vdW-DF2": 0.26, "r²SCAN+rVV10": 0.25, "optB88-vdW": 0.29, "RPBE": 0.13, "range": "0.16 eV, 69% of their mean size (0.04 eV without RPBE)"}, "reaction_energy_eV": {"rev-vdW-DF2": -0.26, "r²SCAN+rVV10": -0.36, "optB88-vdW": -0.26, "RPBE": -0.38, "range": "0.12 eV, 38% of their mean size (0.10 eV without RPBE)", "signs": "agree"}, "rates": {"about": "By transition-state theory, at kT/h over the highest in free energy of the top and the two sides, with no tunnelling, diffusion or count of equivalent paths. Where two fragments meet, a constant is per site, and is to be multiplied by both coverages. The adsorbate's atoms vibrate harmonically on a rigid slab, with imaginary modes and those under 50 cm⁻¹ raised to that, which understates the entropy of what is loosely bound.", "°C": [200, 300, 400], "forward": {"rev-vdW-DF2_zero_point_change_to_the_top_eV": -0.08, "rev-vdW-DF2_prefactor_over_the_top_at_300_°C_per_s": "2.9e+13", "log10_rate_constant_per_s": {"rev-vdW-DF2": [11.5, 11.9, 12.2], "r²SCAN+rVV10": [11.6, 12.0, 12.3], "optB88-vdW": [11.2, 11.7, 12.0], "RPBE": [12.8, 13.0, 13.1], "range": [1.6, 1.3, 1.1], "range_without_RPBE": [0.4, 0.3, 0.3]}}, "backward": {"rev-vdW-DF2_zero_point_change_to_the_top_eV": -0.04, "rev-vdW-DF2_prefactor_over_the_top_at_300_°C_per_s": "5.9e+12", "log10_rate_constant_per_s": {"rev-vdW-DF2": [7.5, 8.5, 9.1], "r²SCAN+rVV10": [6.6, 7.7, 8.5], "optB88-vdW": [7.3, 8.3, 9.0], "RPBE": [7.6, 8.5, 9.2], "range": [1.0, 0.8, 0.7], "range_without_RPBE": [0.9, 0.8, 0.6]}}}, "in_rev-vdW-DF2": {"apart": {"SiHOH*": "O to 1 Si; Si to 2 Mo and 3 Si", "H*": "H to 1 Mo and 1 Si", "SiOH*": "Si to 2 Mo and 3 Si"}, "along_the_path": {"before": {"eV_against_the_top_on_the_structures_mesh": 0.0, "parting_Si3–H4_Å": 1.87, "bonded": "Si to 2 Mo and 2 Si; H to 1 Mo"}, "top": {"eV_against_the_top_on_the_structures_mesh": 0.0, "parting_Si3–H4_Å": 1.95, "bonded": "Si to 2 Mo and 2 Si; H to 1 Mo"}, "after": {"eV_against_the_top_on_the_structures_mesh": -0.21, "parting_Si3–H4_Å": 2.9, "bonded": "Si to 2 Mo and 3 Si; H to 1 Mo and 1 Si"}}, "at_the_top": {"bonds_to_the_slab_Å": {"Si3–Mo(s)": [2.48, 2.61], "Si3–Si(s)": [2.54, 2.6], "H4–Mo(s)": [1.78]}, "own_bonds_Å": {"O1–H2": 0.97, "O1–Si3": 1.65}, "bader_charge_e": -0.13, "bader_charges_e": {"O1": -1.37, "H2": 0.58, "Si3": 0.98, "H4": -0.32}, "work_function_eV": {"clean": 5.07, "with_it": 4.8}, "d_band_centre_of_the_bonded_atoms_when_clean_eV": -0.19, "largest_move_of_a_slab_atom_Å": 0.34, "wavenumbers_cm-1": "77 122 177 197 226 249 326 439 791 876 1671 3698", "structure_Å": "O1 0.00 0.00 2.07; H2 0.32 -0.86 2.39; Si3 -0.38 0.09 0.46; H4 -0.14 2.02 0.64; Mo(s) 0.92 -0.81 -1.62; Mo(s) -0.45 2.00 -1.11; Si(s) -1.22 -2.14 -0.57; Si(s) -2.84 0.57 0.03"}}, "doubts": ["Some of these results are doubtful; see the notes after them."], "notes_on_the_results": {"doubts": ["On a rigid slab the saddle has no imaginary mode, so its lowest one is left out of the rates."]}, "run_times": ["a search for a fragment's poses with the learned potential PET-MAD (64 atoms): 201 s on 16 vCPUs (AMD EPYC).", "a search for a step's saddles with the learned potential PET-MAD (64 atoms): 954 s on 16 vCPUs (AMD EPYC).", "rev-vdW-DF2 search for a saddle and its ends in our DFT code, with the learned potential PET-MAD choosing the steps, 2 runs (64 atoms): 280 to 601 s each on 16 vCPUs (Intel Xeon).", "rev-vdW-DF2 relaxation of a slab in our DFT code (60 atoms): 35 s on 16 vCPUs (Intel Xeon).", "rev-vdW-DF2 single point on a slab in our DFT code, with a search for lower electronic states, 3 runs (60 to 64 atoms): 17 to 202 s each on 16 vCPUs (AMD EPYC).", "r²SCAN+rVV10 single point on a slab in our DFT code, with a search for lower electronic states, 2 runs (60 to 64 atoms): 61 to 72 s each on 16 vCPUs (AMD EPYC).", "optB88-vdW single point on a slab in our DFT code, with a search for lower electronic states, 2 runs (60 to 64 atoms): 19 to 101 s each on 16 vCPUs (AMD EPYC, Intel Xeon).", "RPBE single point on a slab in our DFT code, with a search for lower electronic states, 2 runs (60 to 64 atoms): 20 to 34 s each on 16 vCPUs (AMD EPYC, Intel Xeon).", "searches for saddles and their ends with a learned potential, and not DFT (64 atoms): 23 s on one shared H100.", "rev-vdW-DF2 force constants of an adsorbate by finite differences in our DFT code (64 atoms): 150 s on 16 vCPUs (AMD EPYC)."]}